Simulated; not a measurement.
{"formula": "BaPdAuGa2", "space_group": "P4/nmm", "property": "Mössbauer parameters", "of": {"nucleus": "197Au"}, "method": {"name": "r²SCAN", "program": "dft", "known_error": "Those of linear gold(I) were 11 to 38% too small, and those of square-planar gold(III) up to 1.9 mm/s off, most of all where the measured one is near zero."}, "notes": ["Spin–orbit coupling is left out, which can move the gradients at and beside Au. In our tests it moved some heavy elements' by next to nothing, and Bi's in Bi₂Se₃ by over half.", "The line was fitted to shifts from −1.47 to +2.45 mm/s, so one outside that range may be further off."], "structure": {"origin_choice": 2, "cell": {"a": 4.603, "c": 10.409}, "sites": [["Ba", "2c", 0.25, 0.25, 0.2525], ["Pd", "2c", 0.25, 0.25, 0.6176], ["Au", "2a", 0.75, 0.25, 0], ["Ga", "2b", 0.75, 0.25, 0.5], ["Ga", "2c", 0.25, 0.25, 0.8703]], "relaxed_in": "r²SCAN", "starting_structure": "a calculated one from the Open Quantum Materials Database"}, "values": {"sites": {"Au": {"isomer_shift_mm_per_s": null, "quadrupole_splitting_mm_per_s": 1.15, "Vzz_1e21_V_per_m2": 10.8, "asymmetry": 0, "Vzz_axis": "along c"}}}, "ground_state": {"method": "r²SCAN", "program": "dft", "energy_above_hull_meV_per_atom": 62, "magnetic_order": "none"}, "notes_on_the_results": {"notes": ["The parameters are for atoms at rest. Velocities are for the γ ray of 77.3 keV. The splitting has the sign of eQVzz, for the ground level's tabulated quadrupole moment Q of +547 mb (Stone, IAEA, INDC(NDS)-0833, 2021).", "At Au the isomer shift comes out as +4.19 mm/s.", "By Löwdin's projections in the DFT code, Au's d orbitals hold 9.62 electrons, and dxy + dx²−y² − (dxz + dyz)/2 − dz² is 0.00, with z along the axis of Vzz. These counts move charge from anions to cations, so they compare only between sites with like neighbours, and to about 0.03 electron. A positive imbalance makes Vzz more positive, but uneven p orbitals, which aren't counted, often outweigh it.", "The isomer shift is against a source in Pt, from the density at the nucleus by a straight line that is fitted to the measured shifts of 12 sites. It misses those by nearly a fifth of their range, so the shift isn't given as a value."]}, "run_times": {"this_property": ["r²SCAN single point with electric field gradients (10 atoms, 1,800 k-points): 2.2 min on 4 vCPUs (Intel Xeon).", "r²SCAN single point with electric field gradients on a coarser k-mesh as a check (10 atoms, 800 k-points): 32 s on 4 vCPUs (Intel Xeon).", "r²SCAN single point (10 atoms, 384 k-points): 71 s on 4 vCPUs (Intel Xeon).", "Together these used 16 vCPU-minutes."]}}